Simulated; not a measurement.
{"formula": "AgInS2", "space_group": "R-3m", "property": "point defect", "of": {"defect": "interstitial S"}, "method": {"name": "r²SCAN supercell at one k-point, searched from several starting structures in PBEsol, corrected for its size, and set against HSE06's band edges", "program": "VASP 6.6.1, with our DFT code for the band edges and the permittivity, and pydefect 0.10.1 for the correction", "known_error": "This sort of defect wasn't checked systematically, but donors' levels deeper than 0.1 eV were 0.4 eV from measured ones on average, and anion vacancies' 0.6 eV; formation energies were 0.5 eV off for Schottky and Frenkel pairs, nearly all in halides, and a like calculation of neutral oxygen vacancies was 0.8 eV off."}, "notes": ["Only its likeliest places were calculated, so a lower one may have been missed. Only the nearest neighbours are listed, so longer bonds may be left out.", "The remaining notes are on the crystal's structure and ground state.", "The measured crystal that matches it was made under high pressure, and may be only metastable at normal pressure.", "A real form can lie above another if it is made at high pressure or temperature. DFT can also misrank two forms, as r²SCAN puts rutile above anatase, and hcp Co above bcc.", "r²SCAN puts Cu's and Ag's filled d levels too high, so such a compound's gap is typically 0.6 to 1.1 eV too narrow, and can close."], "structure": {"cell": {"a": 3.787, "c": 19.266}, "sites": [["Ag", "3a", 0, 0, 0], ["In", "3b", 0, 0, 0.5], ["S", "6c", 0, 0, 0.2442]], "relaxed_in": "r²SCAN", "starting_structure": "a calculated one from the Materials Project"}, "values": {"host_band_gap_eV": 0.91, "stable_charges": [0], "further_charges_may_be_stable": true, "transition_levels": [], "formation_energy_with_fermi_level_at_valence_band_top_eV": {"0": 0.82}, "formation_energy_with_fermi_level_in_mid_gap_eV": 0.82, "growth_for_these_energies": {"favours_the_defect": "most", "chemical_potentials_from_elements_at_0_K_eV": {"S": -0.04}, "in_equilibrium_with": ["the phases into which the crystal would decompose, in its place", "solid AgIn₅S₈ from the Materials Project", "solid AgS₂ (structure by analogy)"]}, "opposite_growth": {"chemical_potentials_from_elements_at_0_K_eV": {"S": -0.38}, "in_equilibrium_with": ["the phases into which the crystal would decompose, in its place", "elemental Ag", "solid AgIn₅S₈ from the Materials Project"], "adds_to_formation_energy_eV": 0.34}}, "ground_state": {"method": "r²SCAN", "program": "our DFT code", "energy_above_hull_meV_per_atom": 44, "magnetic_order": "none"}, "notes_on_the_results": {"notes": ["Charges from 0 to −2 were calculated, in a supercell of 48 atoms whose images lie 10.2 Å apart. There, at one mean-value k-point, away from Γ, VASP relaxed ten defect structures with PBEsol, and then, with r²SCAN, the best at each charge that the defect held. A relaxation stops, often at its first step in the second functional, once it is predicted to gain under 4 meV more in the first or 8 meV in the second, and that gain is counted. One that runs out of steps may have up to 50 meV left. The size correction (after Kumagai and Oba) uses a static permittivity of 17 to 28 by axis. Across a direct gap of only 0.43 eV that permittivity may be too large, and so the correction too small.", "Aligned by the mean electrostatic potential, HSE06's valence-band top lies 0.45 eV below r²SCAN's, and its conduction-band bottom 0.07 eV above r²SCAN's, whose gap is 0.38 eV with the supercell's settings. Unless it is said below, a deep level stays put while those edges move, so its depth changes by that edge's shift.", "The defect is neutral at every Fermi level, with no level in the gap.", "At a charge of 0, it has 1 S at 2.00 Å, and one S atom has moved 0.9 Å away from it.", "These energies put the crystal 13 meV per atom above its competing phases of other formulas, which is within the functional's error, so it is taken as level with them, which narrows the chemical potentials' range or fixes them. From its element at 0 K, whatever else that would form, it costs 0.04 eV less.", "No run was made at a positive charge, since the search stops where PBEsol shows no level of the defect's own for more holes, so such a state isn't ruled out.", "The remaining notes are on the crystal's structure and ground state.", "The crystal lies 44 meV per atom above another structure of this formula, a measured one (COD 1509402) in space group I-42d."]}, "run_times": {"this_property": ["Our DFT code, r²SCAN single point (4 atoms, 108 k-points): 2 s on 4 vCPUs (AMD EPYC).", "Our DFT code, HSE06 single point with band energies (4 atoms, 196 k-points, bands at 2 k-points): 20 s on 16 vCPUs (AMD EPYC).", "Our DFT code, HSE06 single point (4 atoms, 196 k-points): 10 s on 16 vCPUs (AMD EPYC).", "Our DFT code, r²SCAN single point with band energies (4 atoms, 256 k-points, bands at 4 k-points): 3 s on 4 vCPUs (AMD EPYC).", "Our DFT code, r²SCAN DFPT Γ-point phonons, permittivity and Born charges with their ground state (4 atoms, 500 k-points, 2,916-point k-mesh for the density and further k-points of its own for the field's response): 32 s on 16 vCPUs (AMD EPYC).", "pydefect, finite-size charge corrections, 7 runs: 2 to 3 s each on 4 vCPUs, summing to 17 s.", "Its runs, timed or not, include those on the perfect crystal, and any on an element, but not those behind its hull of competing phases."]}}